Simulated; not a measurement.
{"formula": "Na2MnV2Se6", "space_group": "C2/m", "property": "magnetic ground state among collinear orders", "method": {"name": "r²SCAN", "program": "dft", "known_error": "On metals of V to Ni other than oxides and halides in our tests, it told rightly whether a magnet has a net moment or is an antiferromagnet in 82 of 96, made strong magnets' net moments 14% too large on average, and gave moments to 13 of 22 that have no magnetic order. Its competing phases and elements may have used any of our builds. Put on one zero, their energies agreed within 0.13 meV per atom in nine of ten, but about one magnetic run in fifty ended in another state."}, "notes": ["The moments are spins alone, and a site's is that within a sphere whose radius is about 0.4 of its atom's shortest bond.", "A label such as Se1 counts that element's sites, in the structure's order.", "The polarisation is averaged over about 0.1 eV.", "r²SCAN can give a metal moments that are too large, or that the real one lacks, and can choose the wrong order."], "caution": "Some of these results are doubtful; see the notes after them.", "values": {"magnetic_order": "ferromagnetic", "kind_of_order_is_decided_in_this_method": false, "net_moment_μB_per_formula_unit": 7.0, "magnetisation_T": 0.33, "site_moments_μB": {"Mn": 3.6, "V": 1.82, "Se1": -0.17, "Se2": -0.11}, "spin_polarisation_at_fermi_level_percent": 100, "whole_band_gap_of_the_insulating_spin_eV": 1.33, "list_of_orders": [{"order": "parallel spins", "energy_meV_per_magnetic_atom": 0}, {"order": "spins opposed in none of the V–V pairs at 3.30 Å, none of the Mn–V pairs at 3.62 Å, none at 3.80 Å and half of the V–V pairs at 7.24 Å", "energy_meV_per_magnetic_atom": 1.0}, {"order": "spins opposed in none of the V–V pairs at 3.30 Å, none of the Mn–V pairs at 3.62 Å, all at 3.80 Å and none of the V–V pairs at 7.24 Å", "energy_meV_per_magnetic_atom": 43}, {"order": "Mn opposed to V (spins opposed in none of the V–V pairs at 3.30 Å, all of the Mn–V pairs at 3.62 Å, all at 3.80 Å and none of the V–V pairs at 7.24 Å)", "energy_meV_per_magnetic_atom": 118}, {"order": "spins opposed in all of the V–V pairs at 3.30 Å, half of the Mn–V pairs at 3.62 Å, half at 3.80 Å and half of the V–V pairs at 7.24 Å", "energy_meV_per_magnetic_atom": 142}]}, "structure": {"cell": {"a": 6.436, "b": 10.908, "c": 7.246, "beta": 105.65}, "sites": [["Na", "4g", 0, 0.1763, 0], ["Mn", "2c", 0, 0, 0.5], ["V", "4h", 0, 0.3487, 0.5], ["Se", "4i", 0.2662, 0, 0.2849], ["Se", "8j", 0.2202, 0.167, 0.6961]], "relaxed_in": "r²SCAN", "starting_structure": "a calculated one from the Alexandria database"}, "ground_state": {"method": "r²SCAN", "program": "dft", "energy_above_hull_meV_per_atom": 0}, "notes_on_the_results": {"notes": ["By their coarse meshes of k-points, the list's energies can be several meV off.", "The magnetic order is undecided, since the lowest states are too close to rank with confidence. One of them has opposed spins and no net moment, and the values are for another.", "This is the lowest state found from 14 collinear starts. The list's distances and energies, per Mn or V atom, are from rougher runs with fewer k-points, on the structure relaxed from parallel spins. With the full k-points, and relaxed only where that promised a gain, the best other state lies 1.0 meV per Mn or V atom higher. The list leaves out further states, from +43 up.", "It is a half-metal, with its gap in the minority spin.", "The ground state's bands, in r²SCAN, touch or overlap only slightly, and that functional can close a real gap."]}}